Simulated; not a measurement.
{"formula": "MgNi3Al9", "space_group": "C2/m", "property": "plasma frequency and Fermi velocity", "method": {"name": "r²SCAN", "program": "The DFT code and BoltzTraP2 26.3.1", "known_error": "In our tests on 28 metals, its plasma frequencies missed the measured ones by 13% in the median and were mostly too high, most of all in the magnets Fe and FeSn, at 1.7 and 2.6 times the measured."}, "notes": ["BoltzTraP2 interpolated the bands from 14144 irreducible k-points. The sums over the Fermi surface are at 300 K, without spin–orbit coupling. The plasma frequency is Drude's, unscreened. All electrons are taken to have one mean free path λ, which isn't calculated. Correlations that make electrons heavier are left out."], "structure": {"cell": {"a": 5.017, "b": 12.315, "c": 6.562, "beta": 111.48}, "sites": [["Mg", "2a", 0, 0, 0], ["Ni", "2d", 0, 0.5, 0.5], ["Ni", "4e", 0.25, 0.25, 0], ["Al", "2c", 0, 0, 0.5], ["Al", "8j", 0.0961, 0.3883, 0.2129], ["Al", "8j", 0.1678, 0.1771, 0.3348]], "relaxed_in": "r²SCAN", "starting_structure": "a calculated one from the Alexandria database"}, "values": {"plasma_frequency_eV": 4.26, "rms_fermi_velocity_1e5_m_per_s": 6.3, "resistivity_times_mean_free_path_1e-16_ohm_m2": 18.4, "lowest_plasma_frequency_eV": 4.12, "highest_plasma_frequency_eV": 4.46, "resistivity_times_mean_free_path_along_best_axis_1e-16_ohm_m2": 16.9, "resistivity_times_mean_free_path_along_worst_axis_1e-16_ohm_m2": 19.9}, "ground_state": {"method": "r²SCAN", "program": "dft", "energy_above_hull_meV_per_atom": 54, "magnetic_order": "none"}, "notes_on_the_results": {"notes": ["The plasma frequency is 4.46 eV at 21° from the normal to the bc plane, 4.18 at 8° from [10−1] and 4.12 along b, with a root mean square of 4.26. On their own k-mesh, these sums have 0.25 states per eV and atom at the Fermi level.", "The resistivity times λ is 16.9 × 10⁻¹⁶ Ω m² at 7° from the normal to the bc plane, 18.8 at 7° from c and 19.9 along b, with a harmonic mean of 18.4."]}, "run_times": {"this_property": ["r²SCAN single point with band energies, 25 runs (13 atoms, 240 k-points): from 12 s (bands at 318 k-points) to 35 s (bands at 1,415 k-points) on 16 vCPUs (AMD EPYC), summing to 9.2 min.", "BoltzTraP2, band interpolation and Boltzmann transport, 4 runs (13 atoms, 6 bands): from 5 s (124 irreducible k-points) to 34 s (2,390 irreducible k-points) on 4 vCPUs (AMD EPYC), summing to 55 s.", "BoltzTraP2, band interpolation and Boltzmann transport, 2 runs (13 atoms, 6 bands): 1.9 min (7,014 irreducible k-points) and 12 min (14,144 irreducible k-points) on 32 vCPUs (Intel Xeon).", "Together these used 9.8 vCPU-hours."]}}